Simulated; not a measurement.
{"formula": "ScF3", "space_group": "Pm-3m", "property": "point defect", "of": {"defect": "Al on Sc's site"}, "method": {"name": "r²SCAN supercell at one k-point, searched from several starting structures in PBEsol, corrected for its size, and set against HSE06's band edges", "program": "VASP 6.6.1, with our DFT code for the band edges and the permittivity, and pydefect 0.10.1 for the correction", "known_error": "This sort of defect wasn't checked systematically, but donors' levels deeper than 0.1 eV were 0.4 eV from measured ones on average, and anion vacancies' 0.6 eV, and localised holes were up to 0.8 eV too deep; formation energies were 0.5 eV off for Schottky and Frenkel pairs, nearly all in halides, and a like calculation of neutral oxygen vacancies was 0.8 eV off."}, "notes": ["An electron that might trap itself beside it wasn't sought. Only the nearest neighbours are listed, so longer bonds may be left out. HSE06 often makes so wide a gap too narrow, by a few tenths of an eV or, in the widest, by over 2 eV, so levels may lie further from one edge or both than is given, and one just inside the true gap may be missed. The edges' error also passes into the formation energies of charged states, and of those with a shallow or localised carrier.", "The remaining notes are on the crystal's structure and ground state.", "The gap of a halide in r²SCAN is typically 25 to 35% too narrow, by our tests."], "caution": "Some of these results are doubtful; see the notes after them.", "structure": {"cell": {"a": 4.03}, "sites": [["Sc", "1a", 0, 0, 0], ["F", "3d", 0.5, 0, 0]], "relaxed_in": "r²SCAN", "starting_structure": "a calculated one from the Materials Project"}, "values": {"host_band_gap_eV": 8.8, "stable_charges": [1, 0], "transition_levels": [{"charges": "+1/0", "above_valence_band_eV": 2.15, "below_conduction_band_eV": 6.65, "kind": "hole localised at the defect"}], "formation_energy_with_fermi_level_at_valence_band_top_eV": {"+1": -1.83, "0": 0.32}, "formation_energy_with_fermi_level_in_mid_gap_eV": 0.32, "growth_for_these_energies": {"favours_the_defect": "most", "chemical_potentials_from_elements_at_0_K_eV": {"Al": -12.25, "Sc": -13.75}, "in_equilibrium_with": ["solid ScAlF₆ from Alexandria"]}, "unpaired_electrons": {"+1": 1, "0": 0}, "capture_of_a_carrier": {"charge_before": 1, "captures": "electron", "zero_phonon_line_eV": 6.65, "relaxation_energy_eV": 2.79, "mean_phonon_energy_meV": 55, "huang_rhys_factor": 50.6, "classical_barrier_to_nonradiative_capture_eV": 1.33, "emission_peak_if_radiative_eV": 3.86, "emission_width_at_300_K_eV": 1.04}}, "ground_state": {"method": "r²SCAN", "program": "our DFT code", "energy_above_hull_meV_per_atom": 0, "magnetic_order": "none"}, "notes_on_the_results": {"notes": ["Charges from +2 to −2 were calculated, in a supercell of 48 atoms whose images lie 9.9 Å apart. There, at one mean-value k-point, away from Γ, VASP relaxed 15 defect structures with PBEsol, and then, with r²SCAN, the best at each charge that the defect held. A relaxation stops, often at its first step in the second functional, once it is predicted to gain under 4 meV more in the first or 8 meV in the second, and that gain is counted. One that runs out of steps may have up to 50 meV left. The size correction (after Kumagai and Oba) uses a static permittivity of 7.4.", "Aligned by the mean electrostatic potential, HSE06's valence-band top lies 1.04 eV below r²SCAN's, and its conduction-band bottom 0.73 eV above r²SCAN's, whose gap is 7.03 eV with the supercell's settings. Unless it is said below, a deep level stays put while those edges move, so its depth changes by that edge's shift.", "At the level (+1/0) the hole is localised on a pair of F that were 2.60 Å apart. Its energy is taken from the orbital that it empties, in the distorted cell with that orbital filled, since r²SCAN would spread it out, and moves with the valence-band top from r²SCAN to HSE06.", "At a charge of 0, it has 6 F at 1.84 Å, where Sc had 6 F at 2.02 Å. At a charge of +1 the defect has the localised hole. It is shared by two F, which close from 2.60 to 2.03 Å and hold 50% and 47% of its orbital.", "At a charge of +1 the defect can capture an electron from the conduction-band bottom, which frees 6.65 eV. The atoms then move, by 3.7 amu^½ Å in mass-weighted distance, and give 2.79 eV to phonons, so the emission peaks at 3.86 eV. Of that relaxation, 0.67 eV is the correction for the cell's size, mostly for the ions' polarisation beyond it. The motion and its forces are only those within the cell. By the forces that set off that motion, the phonons' mean energy is 55 meV, and so the Huang–Rhys factor is 51. That makes the band 0.92 eV wide at half its height in the cold, and 1.04 eV at 300 K. The two states' parabolas cross 1.3 eV up, which is the classical barrier to capture without light. Any error in HSE06's gap passes into these energies. Stiff modes rule the phonons' mean energy, so the Huang–Rhys factor is a lower bound. The electron is taken from its band's edge, though by this method it first traps itself in this crystal, by 0.89 eV, which would lower the zero-phonon line by as much. In our tests in GaN, this method's emission peaks were 0.15 to 0.9 eV too low.", "By this method a hole also traps itself in the perfect crystal, by 1.77 eV, so no more than the rest of its depth binds it to the defect.", "With the Fermi level at the valence-band top, the formation energy is −0.68 eV at a charge of +2. By these runs that charge is never stable, and in a larger cell the defect may not keep it.", "F₂ is taken as no richer than at 1000 K and 1 bar, and all else is at 0 K. With the Fermi level less than 1.83 eV above the valence-band top its energy is below zero, so it would form until it had pushed the Fermi level back.", "The remaining notes are on the crystal's structure and ground state.", "The crystal's relaxation began in space group R32 with 4 atoms in the primitive cell, and ended within 0.03 Å of the higher symmetry of space group Pm-3m."]}, "run_times": {"this_property": ["Our DFT code, r²SCAN single point (4 atoms, 128 k-points): 5 s on 4 vCPUs (AMD EPYC).", "Our DFT code, HSE06 single point with band energies (4 atoms, 5×5×5 k-mesh, bands at 1 k-point): 17 s on 16 vCPUs (AMD EPYC).", "Our DFT code, r²SCAN single point with band energies (4 atoms, 7×7×7 k-mesh, bands at 4 k-points): 3 s on 4 vCPUs (AMD EPYC).", "Our DFT code, r²SCAN DFPT Γ-point phonons, permittivity and Born charges with their ground state (4 atoms, 128 k-points, further k-points of its own for the field's response): 9 s on 4 vCPUs (AMD EPYC).", "pydefect, finite-size charge corrections, 18 runs: 2 to 3 s each on 4 vCPUs (AMD EPYC), summing to 49 s.", "Its runs, timed or not, include those on the perfect crystal, and any on an element, but not those behind its hull of competing phases."]}}